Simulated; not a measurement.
{"formula": "Tl2UZrO6", "space_group": "Fm-3m", "property": "band gap", "method": {"name": "HSE06, without phonons or spin–orbit coupling, but for the values that name the coupling", "program": "dft", "known_error": "In our three tests on gaps that end in an empty f level, HSE06 without spin–orbit coupling lay 0 to 1.1 eV above the measured optical gap."}, "notes": ["The change that spin–orbit coupling makes to the gap is from HSE06 made self-consistent with it."], "structure": {"cell": {"a": 8.452}, "sites": [["Tl", "8c", 0.25, 0.25, 0.25], ["U", "4a", 0, 0, 0], ["Zr", "4b", 0.5, 0.5, 0.5], ["O", "24e", 0.2488, 0, 0]], "relaxed_in": "r²SCAN", "starting_structure": "a calculated one from the Alexandria database"}, "values": {"band_gap_eV": 2.07, "gap_type": "direct", "valence_top_at": "X", "conduction_bottom_at": "X", "least_direct_gap_eV": 2.07, "band_gap_with_spin_orbit_eV": 1.92, "least_direct_gap_with_spin_orbit_eV": 1.92}, "ground_state": {"method": "r²SCAN", "program": "dft", "energy_above_hull_meV_per_atom": 51, "band_gap_eV": 0.93, "band_gap_with_spin_orbit_eV": 0.8, "magnetic_order": "none"}, "notes_on_the_results": {"notes": ["The coupling changes the ground state's gap by at most a third, and on average narrows its direct gaps by under a third of the least one, so the bands are taken not to be inverted by it."]}, "run_times": {"this_property": ["HSE06 single point with band energies (10 atoms, 5×5×5 k-mesh, bands at 3 k-points): 62 s on 16 vCPUs (Intel Xeon).", "HSE06+SOC single point with band energies (10 atoms, 5×5×5 k-mesh, bands at 1 k-point): 5.1 min on 16 vCPUs (Intel Xeon).", "Together these used 98 vCPU-minutes."]}}